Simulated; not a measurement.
{"formula": "Bi2TeS2", "space_group": "R3m", "property": "relaxed structure and formation energy", "method": {"name": "r²SCAN+rVV10", "program": "dft", "known_error": "On layered crystals in our tests, it missed measured formation enthalpies by 0.08 eV per atom and volumes by 1.9% on average. Its competing phases and elements may have used one too. Put on one zero, their energies agreed within 0.13 meV per atom in nine of ten, but about one magnetic run in fifty ended in another state."}, "notes": ["A learned potential took the relaxation's first steps, and DFT finished it. No distortion of lower symmetry was looked for, except any that an order of spins or orbitals brings, so the crystal may be unstable against one.", "The values with spin–orbit coupling rest on a further run, with no atom moved. All the others leave it out. In our tests on four compounds of Pb, formation energies lay 0.12 eV per atom below measured enthalpies on average without the coupling, and 0.03 below with it.", "The hull is built from a list of measured and predicted phases of these elements, in the same method. Most of those were relaxed by a learned potential and then loosely by DFT, which in a few left the potential's cell as it was.", "Without spin–orbit coupling, which lowers free atoms of Tl, Pb, Bi and Po, the cohesive energy is too high.", "A label such as Bi1 counts that element's sites, in the structure's order.", "The formation energy is relative to rhombohedral Bi, trigonal Te and orthorhombic S₈.", "Our list of phases has no other structure of this formula, so none was compared.", "Its two gaps alone don't show whether spin–orbit coupling has inverted the bands.", "Without spin–orbit coupling, the gap in r²SCAN+rVV10 of a compound of Pb, Bi or Po can be far wider than the real one, as it is in PbTe and Bi₂Te₃.", "With spin–orbit coupling a gap in r²SCAN+rVV10 is usually too narrow, unless the bands are inverted, so it needn't be nearer the real one than the gap without."], "structure": {"cell": {"a": 4.135, "c": 29.173}, "sites": [["Bi", "3a", 0, 0, 0], ["Bi", "3a", 0, 0, 0.2097], ["Te", "3a", 0, 0, 0.3957], ["S", "3a", 0, 0, 0.6035], ["S", "3a", 0, 0, 0.829]], "relaxed_in": "r²SCAN+rVV10", "before_relaxation": {"source": "a calculated one, made by putting other elements into a structure from the Materials Project or the Crystallography Open Database and relaxing it with the learned potential PET-OMat", "space_group": "R3m", "cell": {"a": 4.187, "c": 30.452}, "sites": [["Bi", "3a", 0, 0, 0], ["Bi", "3a", 0, 0, 0.2156], ["Te", "3a", 0, 0, 0.393], ["S", "3a", 0, 0, 0.6075], ["S", "3a", 0, 0, 0.8371]]}}, "values": {"formation_energy_eV_per_atom": -0.376, "energy_above_hull_meV_per_atom": 21, "cohesive_energy_eV_per_atom": 3.13, "band_gap_eV": 0.94, "gap_is_direct": true, "least_direct_gap_eV": 0.94, "density_g_per_cm3": 7.03, "volume_Å3_per_atom": 28.8, "magnetic_order": "none", "formation_energy_with_spin_orbit_eV_per_atom": -0.27, "band_gap_with_spin_orbit_eV": 0.21, "least_direct_gap_with_spin_orbit_eV": 0.21, "dimensions_of_bonding": 2, "is_polar": true, "nearest_neighbours_Å": {"Bi–S": 2.76, "Bi–Te": 3.0}, "neighbours": {"Bi1": "3 Te at 3.00 Å and 3 S at 3.02 Å", "Bi2": "6 S (3 at 2.76 and 3 at 2.97 Å) [BiS₆ octahedron, angles 87 to 97°]", "Te": "3 Bi at 3.00 Å", "S1": "6 Bi (3 at 2.97 and 3 at 3.02 Å)", "S2": "3 Bi at 2.76 Å"}, "lowest_mixture_of_other_formulas": [{"formula": "Bi2S3", "space_group": "Pnma", "share_of_atoms": 0.5, "formation_energy_eV_per_atom": -0.454, "structure_is_from": "the Materials Project"}, {"formula": "Bi2Te2S", "space_group": "R-3m", "share_of_atoms": 0.5, "formation_energy_eV_per_atom": -0.339, "structure_is_from": "the Materials Project"}], "energy_above_that_mixture_meV_per_atom": 21}, "notes_on_the_results": {"notes": ["Through its 3 Te and 3 S, Bi1 shares edges with 9 Bi, and corners with 3 Bi (Bi–S–Bi 179°). Through its 6 S, Bi2 shares edges with 9 Bi, and corners with 3 Bi (Bi–S–Bi 179°).", "The strongest bonds, judged by their lengths, form layers, and the shortest contact between those is Te–S at 3.77 Å.", "No moments survive from a start with parallel spins.", "The band gap is direct, at Γ."]}, "run_times": {"relaxation_and_ground_state": ["r²SCAN+rVV10 single point, 2 runs (5 atoms, 100 k-points): 7 s and 10 s (spin-polarised) on 4 vCPUs (Intel Xeon 6975P-C).", "r²SCAN+rVV10 relaxation, 3 runs (5 atoms, 6 steps): from 11 s (121 k-points) to 16 s (338 k-points) on 4 vCPUs, summing to 42 s.", "r²SCAN+rVV10 single point with band energies, 2 runs (5 atoms, 200 k-points): 11 s (bands at 7 k-points) and 12 s (bands at 104 k-points) on 4 vCPUs.", "r²SCAN+rVV10+SOC single point with band energies, 2 runs (5 atoms, 100 k-points): 11 s (bands at 9 k-points) and 14 s (with a search for the band edges over many further k-points) on 4 vCPUs.", "Together these used 7.1 vCPU-minutes."]}}